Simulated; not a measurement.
{"step": "a step that breaks As103–Al114 and O248–H250 and forms As103–H250, which the search gave in place of As–As + H₂O → As–OH + H–As", "site": "one of the stack's own As–As bonds", "place": "1.2 Å into the In₀.₅Ga₀.₅As from interface 1, the upper As-terminated (001) face of In₀.₅Ga₀.₅As under Al₂O₃", "stack": "Al₂O₃ on As-terminated In₀.₅Ga₀.₅As(001)", "model": "The clean cell has 247 atoms and is 11.8 × 11.7 Å in the plane. It repeats 20 Å of In₀.₅Ga₀.₅As and 12 Å of amorphous Al₂O₃, with no vacuum. The cell is a periodic stack of 20 Å of In₀.₅Ga₀.₅As(001), at its own r²SCAN lattice in the plane, and 12 Å of amorphous Al₂O₃, of about 3.2 g/cm³. The alloy is ordered, with In and Ga in alternate planes that are normal to the interface. The channel's two faces have 13 As–Al and 4 As–H bonds, and 4 As–As between their own atoms. The film has just enough oxygen to close every shell. The learned potentials NEP89 and PET-MAD melted the film and cooled it over about 110 ps, with restraints that kept the faces' chosen bonds, the layers and a small dipole, and kept it from crystallising. It was chosen from several such quenches for a clean gap and a weak field in the channel, in r²SCAN. r²SCAN made and undid 12 defects in it, to let it settle, and relaxed its atoms and its period. A real interface has many local structures, and this is only one model. Its faces' As was allowed to bond to the film's metal but not to O, which sets a large dipole. Seven As atoms there are threefold. In HSE06 the film's bands, and probably its defects' levels with them, lie 1.7 eV lower against the channel than on a cation-terminated (001) face, and the barrier for electrons is 1.1 eV in place of 2.8. Measured barriers are nearer the latter.", "method": "Plane-wave PAW DFT in our DFT code, with waves that fade out about a cutoff of 510 eV and end at 561, the one k-point (¼, ¼, ¼) and 0.01 eV of Gaussian smearing. A model of springs sketched routes for this step, with its possible partners and the sides from which they meet. PET-MAD and another learned potential followed those, and proposed 5 routes. The meta-GGA r²SCAN took a single point at each one's top, and relaxed the ends of each, with all atoms free in a fixed lattice. It ran a climbing-image nudged elastic band of five inner images on 2 of them, and the one with about the lowest top is given, with a preference for the named bonds and for low ends. The screened hybrid HSE06 then relaxed that route's ends and band again. The values in the double range-separated hybrid HISS are single points on HSE06's structures. The values in r²SCAN+rVV10 and the GGA RPBE are single points on r²SCAN's structures. The periodic images of each stage's fitted dipole are removed by this study's own model of layered dielectrics. Every functional's start, top and end were solved with a search for lower electronic states. This is one step at one site of one model, and another mechanism can be lower. The energies have no vibrations, tunnelling or temperature.", "known_errors": "Against 10 measured activation energies of H₂'s reaction with dangling bonds and of the H's loss, with zero-point terms, HSE06 was 0.35 eV off on average (16% of their size). That missed our marks, but beat predicting no change between like cases. The others' mean misses were: HISS 0.36 eV (17%), r²SCAN 0.39 eV (18%). At the Si and Ge of a channel, its barriers counted from H₂ in the gas were on average 0.33 eV too low (21%), and its energies to free an H atom 0.48 eV too high (18%). Some of the measured barriers count from H₂ dissolved in the oxide, which could move that first error by 0.1 eV (6%) either way. Those are all in Si, SiGe, SiC or SiO₂, and no other material's, passivant's or step's energy was checked. In 162 cases drawn at random, a wider search from another seed found a top over 0.1 eV lower in r²SCAN for 11, by up to 1.05 eV (65% of its barrier). In 124 cases, VASP's r²SCAN barrier on the same structures differed by 0.01 eV on average (0.9%).", "notes": ["The path was begun for the named step, so a more direct one between these ends can be much lower.", "In HSE06 and r²SCAN the step between the relaxed ends differs from its name, as As100–As103 is parted at both ends and As100–O248 is parted at both ends.", "In HSE06 and r²SCAN no part of the molecule ends on the bond's own As100."], "conventions": "The reaction energy is the end's less the start's. Each is this route's own local minimum, with the reactants or the products side by side, and their lowest form can lie well under it. Atoms keep their numbers in the clean stack, but for added ones and the site's own H, which follow those, and z runs across the layers. Each near atom is given in one periodic image, so a bond may cross the cell's edge. An IAO charge is an atom's charge in our DFT code's intrinsic atomic orbitals.", "bonds_in_HSE06": {"broken": ["As103–Al114", "O248–H250"], "formed": ["As103–H250"]}, "barrier_eV": {"HSE06": 0.51, "HISS": 0.56, "r²SCAN": 0.43, "r²SCAN+rVV10": 0.44, "RPBE": 0.46}, "reverse_barrier_eV": {"HSE06": 0.96, "HISS": 1.08, "r²SCAN": 1.01, "r²SCAN+rVV10": 1.0, "RPBE": 0.98}, "reaction_energy_eV": {"HSE06": -0.44, "HISS": -0.52, "r²SCAN": -0.57, "r²SCAN+rVV10": -0.56, "RPBE": -0.52}, "eV over the neutral site alone and H₂O in the gas": {"start": {"HSE06": -0.05, "HISS": -0.22, "r²SCAN": -0.22, "r²SCAN+rVV10": -0.4, "RPBE": 0.55}, "top": {"HSE06": 0.46, "HISS": 0.34, "r²SCAN": 0.21, "r²SCAN+rVV10": 0.04, "RPBE": 1.02}, "end": {"HSE06": -0.5, "HISS": -0.74, "r²SCAN": -0.8, "r²SCAN+rVV10": -0.97, "RPBE": 0.04}}, "agreement_of_the_functionals": {"spread_of_the_barrier": "0.13 eV, or 25% of HSE06's barrier", "all_give_the_reaction_energy_one_sign": true}, "paths": {"HSE06": {"distance_along_it_angstrom": [0.0, 1.21, 2.14, 2.94, 3.66, 4.43, 5.23], "uncorrected_energy_eV": [0.0, 0.51, -0.17, -0.31, -0.25, -0.31, -0.45], "lengths_angstrom": {"As100–As103": [5.1, 5.09, 5.23, 5.29, 5.11, 4.77, 4.45], "As100–O248": [3.01, 3.08, 3.13, 3.14, 3.07, 3.14, 3.37], "As103–Al114": [2.62, 2.73, 2.72, 2.66, 2.82, 3.19, 3.51], "As103–H250": [2.8, 1.79, 1.53, 1.54, 1.54, 1.51, 1.52], "O248–H250": [0.97, 1.29, 2.19, 2.43, 2.33, 2.47, 2.79]}}, "r²SCAN": {"distance_along_it_angstrom": [0.0, 0.71, 1.31, 2.15, 3.27, 4.24, 5.33], "uncorrected_energy_eV": [0.0, 0.09, 0.43, -0.2, -0.42, -0.36, -0.57], "lengths_angstrom": {"As100–As103": [5.09, 5.14, 5.06, 5.17, 5.29, 4.93, 4.46], "As100–O248": [3.01, 3.01, 3.07, 3.13, 3.11, 3.12, 3.35], "As103–Al114": [2.65, 2.67, 2.78, 2.8, 2.68, 3.01, 3.5], "As103–H250": [2.84, 2.4, 1.81, 1.53, 1.54, 1.52, 1.51], "O248–H250": [0.98, 0.99, 1.29, 2.14, 2.44, 2.38, 2.77]}}}, "hydrogen's_vibrations_in_r²SCAN": {"moving_atoms_with_all_others_held": ["H250"], "harmonic_modes_per_cm": {"start": [558, 1123, 3401], "top": ["1096i", 909, 1276], "end": [505, 713, 2140]}, "zero_point_energy_to_add_eV": {"barrier": {"H": -0.179, "D": -0.127}, "reverse_barrier": {"H": -0.073, "D": -0.051}, "reaction_energy": {"H": -0.107, "D": -0.076}}}, "rates": {"about": "Estimates as (kT/h) exp(−barrier/kT), with any zero-point term above, and with no entropy or tunnelling. They are for atoms that already lie as at that end, so the supply of a reactant isn't in them. A barrier under 0.15 eV has none, nor has a path with no top between its ends, or an end that is held or that lies over a dip. The isotope ratio is from the harmonic partition functions of the modes above. An error of 0.1 eV is a factor of 18 at 125 °C, and of 6 at 400 °C.", "forward at 125 °C": {"log10_per_second": {"HSE06": 8.7, "HISS": 8.1, "r²SCAN": 9.7, "r²SCAN+rVV10": 9.6, "RPBE": 9.4}, "spread_in_decades": 1.6, "rate_over_that_with_D_for_every_moving_H": 5.0}, "forward at 400 °C": {"log10_per_second": {"HSE06": 10.7, "HISS": 10.3, "r²SCAN": 11.3, "r²SCAN+rVV10": 11.2, "RPBE": 11.0}, "spread_in_decades": 1.0, "rate_over_that_with_D_for_every_moving_H": 2.7}, "reverse at 125 °C": {"log10_per_second": {"HSE06": 1.7, "HISS": 0.2, "r²SCAN": 1.1, "r²SCAN+rVV10": 1.2, "RPBE": 1.4}, "spread_in_decades": 1.5, "rate_over_that_with_D_for_every_moving_H": 2.2}, "reverse at 400 °C": {"log10_per_second": {"HSE06": 6.5, "HISS": 5.6, "r²SCAN": 6.1, "r²SCAN+rVV10": 6.2, "RPBE": 6.4}, "spread_in_decades": 0.9, "rate_over_that_with_D_for_every_moving_H": 1.7}}, "electrons_in_HSE06": {"gap of In₀.₅Ga₀.₅As, eV": 0.52, "start": {"iao_charges": {"O248": -0.65, "H249": 0.36, "H250": 0.4, "As100": -0.2, "As103": -0.35}}, "top": {"iao_charges": {"O248": -0.78, "H249": 0.35, "H250": 0.23, "As100": -0.18, "As103": -0.34}}, "end": {"iao_charges": {"O248": -0.85, "H249": 0.37, "H250": 0.0, "As100": -0.14, "As103": -0.12}}}, "ends_in_HSE06": {"start": [{"atom": "O248", "bonds_angstrom": {"H250": 0.974, "H249": 0.994, "Al171": 1.927}, "bond_angles_degrees": [104.9, 108.8, 117.9]}, {"atom": "H249", "bonds_angstrom": {"O248": 0.994}}, {"atom": "H250", "bonds_angstrom": {"O248": 0.974}}, {"atom": "As100", "bonds_angstrom": {"As97": 2.45, "Ga92": 2.486, "In93": 2.652}, "bond_angles_degrees": [100.7, 101.2, 102.0]}, {"atom": "As103", "bonds_angstrom": {"Ga96": 2.415, "Al171": 2.473, "Al114": 2.621, "In95": 2.622}, "bond_angles_degrees": [71.8, 101.0, 107.2, 118.6, 120.0, 128.6]}], "end": [{"atom": "O248", "bonds_angstrom": {"H249": 0.959, "Al171": 1.78}, "bond_angles_degrees": [121.5]}, {"atom": "H249", "bonds_angstrom": {"O248": 0.959}}, {"atom": "H250", "bonds_angstrom": {"As103": 1.516}}, {"atom": "As100", "bonds_angstrom": {"Ga92": 2.47, "As97": 2.484, "In93": 2.657}, "bond_angles_degrees": [98.4, 98.8, 99.1]}, {"atom": "As103", "bonds_angstrom": {"H250": 1.516, "Ga96": 2.439, "Al171": 2.478, "In95": 2.648}, "bond_angles_degrees": [88.8, 89.3, 93.9, 95.3, 128.6, 137.3]}]}, "near_atoms_in_HSE06_angstrom": {"start": {"H250": [-1.09, -0.11, -0.07], "O248": [-1.27, -0.03, 0.88], "As103": [1.66, -0.64, -0.19], "H249": [-1.88, 0.75, 0.96], "Al171": [0.41, 0.04, 1.83], "In95": [-0.07, -2.25, -1.33], "O246": [0.87, -1.7, 2.27], "O145": [0.85, 1.74, 2.22], "As84": [-1.75, -0.71, -2.79], "As100": [-2.24, 2.65, -0.1], "O151": [-0.7, -0.23, 3.39], "Ga96": [3.09, 0.71, -1.6], "Ga92": [-3.2, 1.08, -1.78], "Al114": [2.67, -1.91, 1.86], "Al180": [-0.54, -1.98, 3.26], "In93": [-0.22, 3.67, -1.49], "As87": [1.56, 2.26, -2.85], "Al117": [-0.25, 3.01, 2.94], "O191": [3.45, -0.47, 2.42], "In79": [-0.08, 0.74, -4.27], "O128": [-2.1, -2.7, 2.78], "H105": [-4.64, -0.15, 0.94], "Al119": [-1.99, 0.58, 4.31], "O170": [-3.36, -0.37, 3.58], "O201": [-1.33, 4.24, 2.46], "As99": [-5.11, 0.03, -0.49], "As97": [-3.87, 4.47, -0.16]}, "top, those over 0.1 Å from the start": {"H250": [0.0, 0.0, 0.0], "O248": [-1.01, -0.02, 0.81], "H249": [-1.65, 0.71, 0.77], "Al171": [0.38, 0.05, 1.96]}, "end, those over 0.1 Å from the start": {"H250": [0.29, 0.85, -0.99], "O248": [-1.18, -0.47, 0.98], "As103": [1.32, -0.15, -0.5], "H249": [-1.97, 0.07, 1.05], "In95": [-0.29, -2.11, -1.25], "O246": [0.97, -1.75, 2.1], "As84": [-1.79, -0.66, -2.87], "As100": [-2.16, 2.59, -0.05], "O151": [-0.52, -0.32, 3.49], "Ga96": [3.19, 0.84, -1.72], "Al114": [2.75, -2.03, 2.11], "Al180": [-0.48, -2.04, 3.12], "As87": [1.6, 2.37, -2.94], "Al119": [-1.87, 0.48, 4.3]}}, "other_routes_in_r²SCAN": ["Its top lies 2.15 eV over the given one's, and in it As97–As100 also forms.", "Its end relaxed to the start's bonds, or most of the way."], "run_times": ["r²SCAN relaxation in our DFT code (247 atoms): 162 s on 16 vCPUs (AMD EPYC).", "r²SCAN single point with a search for lower states in our DFT code (247 atoms): 108 s on 32 vCPUs (AMD EPYC).", "sketches of the reaction's routes from a model of springs: 3 s on 2 vCPUs (Intel Xeon).", "searches for saddles and their ends with a learned potential, and not DFT (250 atoms): 102 s on one shared H100.", "r²SCAN single point in our DFT code, 5 runs (250 atoms): 65 to 229 s each on 16 vCPUs (AMD EPYC, Intel Xeon).", "r²SCAN relaxation of a reaction's end in our DFT code, 4 runs (250 atoms): 432 to 1,215 s each on 16 vCPUs (Intel Xeon).", "search of the reaction's routes with the learned potential PET-MAD (250 atoms): 855 s on 16 vCPUs (AMD EPYC).", "r²SCAN relaxation of a reaction's end in our DFT code, 6 runs (250 atoms): 19 to 41 s each on one H100.", "r²SCAN elastic band in our DFT code, 2 runs (250 atoms): 60 to 88 s each on one H100.", "r²SCAN single point with a search for lower states in our DFT code, 3 runs (250 atoms): 16 to 25 s each on one H100.", "HSE06 relaxation in our DFT code (247 atoms): 280 s on 32 vCPUs (AMD EPYC).", "HSE06 single point with a search for lower states in our DFT code (247 atoms): 54 s on one H200.", "HSE06 relaxation of a reaction's end in our DFT code, 2 runs (250 atoms): 26 to 34 s each on one H100.", "HSE06 elastic band in our DFT code (250 atoms): 200 s on one H100.", "HSE06 single point with a search for lower states in our DFT code (250 atoms): 1,352 s on 60 vCPUs (Intel Xeon).", "HSE06 single point with a search for lower states in our DFT code, 2 runs (250 atoms): 55 to 56 s each on one H100.", "HISS single point with a search for lower states in our DFT code (250 atoms): 2,063 s on 60 vCPUs (Intel Xeon).", "HISS single point with a search for lower states in our DFT code (247 atoms): 81 s on one H200.", "HISS single point with a search for lower states in our DFT code, 2 runs (250 atoms): 85 to 103 s each on one H100.", "RPBE single point with a search for lower states in our DFT code, 3 runs (250 atoms): 16 to 18 s each on one H100.", "RPBE single point with a search for lower states in our DFT code (247 atoms): 78 s on 32 vCPUs (AMD EPYC).", "r²SCAN+rVV10 single point with a search for lower states in our DFT code, 3 runs (250 atoms): 16 to 17 s each on one H100.", "r²SCAN+rVV10 single point with a search for lower states in our DFT code (247 atoms): 88 s on 32 vCPUs (AMD EPYC).", "r²SCAN displacements of hydrogen in our DFT code, 3 runs (250 atoms): 233 to 549 s each on 16 vCPUs (AMD EPYC, Intel Xeon)."]}